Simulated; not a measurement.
{"formula": "Rb4Y3NpS8", "space_group": "R-3m", "property": "orbital make-up of the electronic states", "method": {"name": "r²SCAN+rVV10, with Löwdin's projections of the states", "program": "our DFT code", "known_error": "In our tests on 61 crystals, our DFT code and VASP agreed within 0.05 eV on a centre and 1 point on a share nine times in ten, but another choice of orbitals often changes a share by 10 to 60% of itself, and typically moves a centre by 0.1 eV, or by 0.3 for an early metal's d and 0.7 for a metal's p."}, "notes": ["Our DFT code projects the states on free atoms' orbitals, made orthogonal by Löwdin's method, and our own script averages over energy, so counts and shares are approximate.", "A shell's centre is the mean energy of the middle 80% of its filled states, over all its element's atoms, and its marks are the means around their 10% and 90% points. Its count includes its share of the bonds, so a formally empty shell has one too.", "Energies are from the valence-band top, and states are counted down to −12 eV, or −17 for Rb 4p, Y 4d, Np 6d and S 3p. A shell may have gaps between its marks, so its centre is a mean and needn't be a level. Weight in a distant band can pull a mark far out, and the centre too.", "In reality the 5f states of Np are much changed by spin–orbit coupling and by correlation, which are left out, so their figures are only a rough guide.", "The shares of the highest filled and the lowest empty state are means over any states that are degenerate with them. Those within 0.3 eV can differ, since a flatter band nearby can outweigh that state.", "The rest of the states lies in shells that aren't named, such as most elements' outer s, or in no orbital, as between the atoms. Most metals' empty p shells aren't projected on, so their neighbours' counts and shares take in part of that weight.", "The d shells of Y and Np are wide enough to take in part of the neighbours' states, so their weight in the filled states can be too high.", "These states are calculated without spin–orbit coupling, which would split Rb 4p.", "The remaining notes are on the crystal's structure and ground state.", "A partly filled 5f shell has several states in r²SCAN, and a calculation can end in one that is up to 0.1 eV per atom above the lowest, with another gap and another ranking of the magnetic orders.", "The ground state's moments on neptunium are the spins alone, without the orbital moments that spin–orbit coupling brings. The real moments on neptunium, and their order, may be quite different, or they may vanish.", "r²SCAN puts the filled 5f levels of neptunium too high and the empty ones too low, so the real gap may be much wider than r²SCAN's.", "With spin–orbit coupling a gap in r²SCAN+rVV10 is usually too narrow, so it needn't be nearer the real one than the gap without.", "r²SCAN+rVV10 can choose the wrong magnetic order, or give one to a crystal that really has none."], "caution": "The crystal's structure or ground state is in some doubt; see the notes after the results.", "values": {"filled_shells": {"Rb 4p": {"electrons_per_atom": 6.0, "centre_eV": -11.77, "lower_mark_eV": -12.4, "upper_mark_eV": -11.5}, "Y 4d": {"electrons_per_atom": 1.7, "centre_eV": null, "lower_mark_eV": null, "upper_mark_eV": -2.6}, "Np 6d": {"electrons_per_atom": 1.9, "centre_eV": null, "lower_mark_eV": null, "upper_mark_eV": -2.8}, "Np 5f": {"electrons_per_atom": 4.2, "centre_eV": -0.44, "lower_mark_eV": -2.2, "upper_mark_eV": -0.1}, "S 3p": {"electrons_per_atom": 4.9, "centre_eV": -3.06, "lower_mark_eV": -4.1, "upper_mark_eV": -2.2}}, "shares_within_0.3_eV_of_the_valence_band_top_percent": {"Np 5f": 84, "S 3p": 11, "Y 4d": 3, "the rest": 2}, "shares_within_0.3_eV_of_the_conduction_band_bottom_percent": {"Y 4d": 51, "Np 6d": 18, "S 3p": 8, "Np 5f": 1, "the rest": 22}, "shares_of_the_highest_filled_state_percent": {"Np 5f": 76, "S 3p": 22, "the rest": 2}, "shares_of_the_lowest_empty_state_percent": {"Y 4d": 43, "Np 6d": 28, "S 3p": 6, "the rest": 22}, "other_spins_edge_below_the_valence_band_top_eV": 1.77, "other_spins_edge_above_the_conduction_band_bottom_eV": 0.14, "top_and_bottom_have_opposite_spins": false}, "structure": {"cell": {"a": 8.16, "c": 22.809}, "sites": [["Rb", "3a", 0, 0, 0], ["Rb", "9e", 0.5, 0, 0], ["Y", "9d", 0.5, 0, 0.5], ["Np", "3b", 0, 0, 0.5], ["S", "6c", 0, 0, 0.2312], ["S", "18h", 0.1637, 0.8363, 0.1018]], "relaxed_in": "r²SCAN+rVV10", "starting_structure": "a calculated one from the Alexandria database"}, "ground_state": {"method": "r²SCAN+rVV10", "program": "our DFT code", "energy_above_hull_meV_per_atom": 2, "magnetic_order": "ferromagnetic", "kind_of_order_is_decided_in_this_method": false}, "notes_on_the_results": {"notes": ["Part of Y 4d lies far down, among the s bands, which pull its lower mark down to −12.7 eV, and can pull its centre too, which comes out at −4.31 eV, so neither is given as a value.", "Part of Np 6d lies far down, among the s bands, which pull its lower mark down to −13.0 eV, and can pull its centre too, which comes out at −4.96 eV, so neither is given as a value.", "The highest energy at which Rb 4p holds most of the states is −11.22 eV, and the next band begins 6.50 eV above that.", "The remaining notes are on the crystal's structure and ground state.", "The magnetic order is undecided, since the lowest states are too close to rank with confidence.", "The gap depends on the order: in r²SCAN+rVV10 and on the same k-points, another state, with opposed spins and no net moment, has a gap that is 0.09 eV wider."]}, "run_times": {"this_property": ["Our DFT code, r²SCAN+rVV10 single point with density of states (16 atoms, 5×5×5 k-mesh, 9×9×9 k-mesh for the density of states, spin-polarised): 67 s on 16 vCPUs (AMD EPYC)."]}}